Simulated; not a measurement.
{"material": "amorphous Sn₇₀Al₃₀ oxide", "family": "amorphous oxide semiconductors", "design": {"base": "Sn", "second": "Al", "second_percent": 30, "third": null, "third_percent": 0, "fourth": null, "fourth_percent": 0}, "nominal_atomic_percent": {"Al": 10.53, "O": 64.91, "Sn": 24.56}, "method": "One cell of this glass, which learned potentials quenched from the melt and DFT then relaxed. One cell's values scatter about the glass's. Springs kept the hot anions from pairing. So fast a quench leaves more disorder than a real glass has, and the composition may really crystallise or unmix. VASP then calculated the cells in r²SCAN+rVV10 at one k-point, without spin. A cell counts as relaxed if no force is over 0.15 eV/Å. A learned potential proposes how the ions follow a strain or a field, and directions in which it slides are pinned. That can leave one cell's modulus a fifth too high. The moduli are Voigt's averages, an upper bound. Neighbours are counted within 1.32 times the cation's usual distance to its three nearest anions, and their means are over the cations. The mean bond length averages each kind of bond's median. The formation energy is from the elements' crystals and molecules, whose runs had their own cutoff and k-meshes, with no correction. The electrons' responses are plain r²SCAN's. The spectrum is of independent electrons on a finer mesh, with the empty bands raised by HSE06's shift. Tauc's line is fitted where α is 30,000 to 200,000 per cm, and no gap is given where it ends well below the cells' lowest transitions. The index is at 633 nm, from ε∞ in a finite field, with that spectrum's dispersion.", "check_against_measurements": {"summary": "Against measurements on dense films and bulk glasses of oxides and oxynitrides, this method's mean error, and its root-mean-square error in a change, were: density 1% low and 5% (45 cases); Young's modulus 18% low and 21% (29 cases); index 1% high and 3% (34 cases); dielectric constant κ 3% low and 37% (76 cases); Tauc gap 13% low and 23% (31 cases, and 1 with no value). Over amorphous materials of all sorts, they were 1% high and 2% for 50 bond lengths, and 1% high and 13% for 53 coordination numbers. No formation energy or thermal conductivity was compared.", "properties": {"density": {"bar": "met", "least_change_taken_as_resolved": "12%"}, "Young's modulus": {"bar": "missed, with an error in a change of 21% (23% among films), against a bar of 11% and 64% for predicting no change", "least_change_taken_as_resolved": "26%"}, "refractive index": {"bar": "missed, with an error in a change of 4.1% among films, against a bar of 3.5% and 19% for predicting no change", "least_change_taken_as_resolved": "7%"}, "dielectric constant κ": {"bar": "missed, with an error in a change of 37% (45% among films), against a bar of 15% and 90% for predicting no change", "least_change_taken_as_resolved": "57%"}, "mean bond length": {"bar": "missed, with an error in a change of 2.7% among films, against a bar of 2% and 22% for predicting no change", "least_change_taken_as_resolved": "4%"}, "mean coordination number": {"bar": "missed, with an error in a change of 13% (15% among films), against a bar of 10% and 69% for predicting no change", "least_change_taken_as_resolved": "17%"}}}, "atoms_in_the_cell": {"Al": 12, "O": 66, "Sn": 24}, "density_g_per_cm3": 5.72, "youngs_modulus_gpa": 145.862, "mean_coordination": 5.528, "mean_bond_length_angstrom": 2.002, "formation_energy_ev_per_atom": -2.162, "bulk_modulus_gpa": 135.019, "shear_modulus_gpa": 55.253, "failures": [], "structure_from_the_learned_potential": {"cubic_cell_side_angstrom": 10.719, "positions_angstrom": {"Al": [[3.177, 4.602, 2.421], [0.093, 9.238, 7.804], [0.744, 4.249, 5.886], [3.36, 9.655, 4.665], [5.747, 5.601, 4.097], [9.094, 7.746, 10.075], [9.695, 1.066, 7.012], [2.995, 9.986, 0.464], [9.472, 3.531, 0.56], [5.792, 0.973, 6.237], [8.0, 5.917, 2.192], [3.322, 4.467, 6.636]], "O": [[6.72, 4.642, 2.66], [2.33, 3.291, 10.581], [5.203, 7.134, 5.003], [1.957, 8.962, 1.53], [2.507, 1.943, 8.331], [2.308, 3.269, 5.828], [10.69, 1.078, 8.657], [6.113, 2.345, 7.373], [5.004, 2.921, 10.249], [2.384, 8.728, 9.881], [3.976, 5.751, 3.442], [2.531, 6.238, 9.321], [7.759, 3.294, 0.182], [8.737, 1.023, 5.292], [3.01, 6.246, 6.748], [5.705, 1.748, 4.713], [8.875, 6.625, 8.643], [7.475, 9.889, 3.393], [4.781, 8.534, 8.41], [8.52, 0.866, 10.531], [2.163, 8.493, 4.126], [9.459, 4.733, 1.788], [0.792, 0.833, 2.993], [3.001, 5.637, 1.012], [6.98, 9.635, 0.939], [4.218, 4.106, 8.102], [8.112, 6.662, 0.53], [10.701, 2.246, 0.496], [0.37, 1.551, 5.995], [4.58, 8.77, 0.87], [4.119, 0.008, 10.021], [1.673, 9.961, 7.337], [9.474, 10.008, 6.982], [4.272, 3.236, 2.316], [10.038, 9.179, 9.452], [10.174, 4.156, 9.707], [7.805, 7.917, 5.95], [1.383, 5.61, 4.721], [8.926, 2.006, 2.529], [7.227, 4.29, 8.626], [1.179, 4.314, 7.758], [3.719, 8.711, 6.13], [6.214, 1.475, 1.858], [0.752, 7.585, 7.652], [7.239, 8.237, 9.447], [10.38, 3.72, 4.512], [6.666, 6.986, 2.94], [1.607, 3.779, 2.546], [5.547, 5.388, 0.003], [6.528, 10.054, 6.22], [4.231, 0.668, 7.033], [9.169, 6.305, 3.637], [0.735, 6.941, 2.246], [6.084, 6.345, 7.634], [10.12, 9.076, 4.45], [4.744, 9.827, 3.584], [3.338, 0.733, 1.812], [2.966, 0.619, 4.676], [10.085, 5.345, 6.556], [0.015, 6.834, 10.351], [4.75, 4.51, 5.532], [8.773, 2.374, 7.626], [1.601, 0.435, 0.1], [9.821, 9.855, 1.499], [6.33, 0.615, 9.098], [7.161, 5.056, 5.313]], "Sn": [[6.997, 6.145, 9.485], [4.646, 1.241, 3.205], [10.384, 0.135, 10.482], [0.151, 5.217, 3.116], [6.032, 3.431, 1.238], [8.703, 6.235, 5.545], [8.379, 9.747, 5.216], [8.01, 0.411, 1.804], [6.131, 4.356, 6.959], [0.494, 9.011, 2.855], [3.067, 6.851, 4.867], [2.774, 8.101, 7.993], [5.949, 8.728, 2.423], [2.283, 1.145, 6.488], [3.743, 4.73, 9.987], [4.452, 1.574, 8.854], [1.746, 1.942, 1.517], [0.013, 5.838, 8.536], [10.148, 1.782, 4.089], [0.902, 2.806, 9.211], [7.565, 2.238, 9.112], [1.82, 7.196, 0.411], [5.772, 9.511, 9.993], [5.775, 8.144, 6.655]]}}, "structure_relaxed_by_dft": {"cubic_cell_side_angstrom": 10.708, "positions_angstrom": {"Al": [[3.174, 4.599, 2.425], [0.094, 9.232, 7.797], [0.748, 4.239, 5.88], [3.357, 9.647, 4.657], [5.746, 5.595, 4.088], [9.083, 7.74, 10.064], [9.683, 1.068, 7.009], [2.987, 9.981, 0.461], [9.461, 3.543, 0.548], [5.788, 0.975, 6.224], [7.996, 5.91, 2.187], [3.319, 4.465, 6.636]], "O": [[6.711, 4.633, 2.661], [2.322, 3.291, 10.566], [5.207, 7.137, 4.99], [1.96, 8.952, 1.528], [2.503, 1.929, 8.33], [2.312, 3.263, 5.822], [10.678, 1.07, 8.642], [6.116, 2.343, 7.354], [4.998, 2.911, 10.25], [2.373, 8.722, 9.862], [3.981, 5.756, 3.427], [2.522, 6.226, 9.308], [7.751, 3.293, 0.187], [8.713, 1.024, 5.301], [3.014, 6.248, 6.745], [5.698, 1.751, 4.7], [8.868, 6.616, 8.625], [7.466, 9.861, 3.396], [4.777, 8.527, 8.402], [8.504, 0.865, 10.523], [2.159, 8.485, 4.118], [9.446, 4.727, 1.792], [0.78, 0.831, 2.995], [2.997, 5.629, 1.014], [6.963, 9.619, 0.94], [4.22, 4.09, 8.096], [8.106, 6.644, 0.526], [10.683, 2.255, 0.493], [0.367, 1.557, 5.992], [4.568, 8.748, 0.866], [4.12, 0.016, 10.021], [1.669, 9.951, 7.318], [9.46, 9.998, 6.978], [4.265, 3.229, 2.324], [10.027, 9.166, 9.44], [10.161, 4.157, 9.688], [7.798, 7.906, 5.952], [1.391, 5.607, 4.721], [8.91, 1.992, 2.531], [7.223, 4.288, 8.621], [1.189, 4.306, 7.748], [3.71, 8.705, 6.12], [6.206, 1.461, 1.858], [0.746, 7.578, 7.636], [7.234, 8.229, 9.434], [10.371, 3.718, 4.505], [6.671, 6.974, 2.938], [1.603, 3.777, 2.542], [5.537, 5.391, 10.697], [6.513, 10.043, 6.211], [4.229, 0.673, 7.023], [9.16, 6.302, 3.641], [0.731, 6.935, 2.242], [6.069, 6.335, 7.622], [10.11, 9.076, 4.45], [4.734, 9.817, 3.569], [3.325, 0.735, 1.805], [2.966, 0.624, 4.667], [10.082, 5.332, 6.552], [0.019, 6.829, 10.339], [4.744, 4.518, 5.521], [8.775, 2.385, 7.628], [1.59, 0.437, 0.102], [9.807, 9.827, 1.495], [6.332, 0.609, 9.073], [7.16, 5.043, 5.303]], "Sn": [[6.992, 6.142, 9.467], [4.633, 1.239, 3.2], [10.364, 0.134, 10.471], [0.153, 5.216, 3.116], [6.029, 3.414, 1.244], [8.697, 6.225, 5.549], [8.365, 9.733, 5.217], [8.002, 0.396, 1.806], [6.129, 4.347, 6.947], [0.494, 8.993, 2.852], [3.075, 6.845, 4.858], [2.77, 8.094, 7.979], [5.937, 8.706, 2.423], [2.28, 1.141, 6.482], [3.737, 4.724, 9.976], [4.448, 1.571, 8.845], [1.733, 1.942, 1.522], [0.022, 5.832, 8.528], [10.12, 1.782, 4.094], [0.9, 2.798, 9.196], [7.555, 2.242, 9.106], [1.826, 7.191, 0.411], [5.768, 9.504, 9.979], [5.771, 8.135, 6.65]]}}, "run_times": ["melt and quench on the learned potential PET-MAD-S 1.6 (with VASP's single points, to correct its pressure), 6 runs (97 to 102 atoms): 1,837 to 4,571 s each on 16 vCPUs (AMD EPYC, Intel Xeon).", "r²SCAN+rVV10 relaxation in VASP, 6 runs (97 to 102 atoms): 300 to 658 s each on 16 vCPUs (AMD EPYC, Intel Xeon).", "r²SCAN response to a field in VASP, 4 runs (97 atoms): 769 to 2,959 s each on 16 vCPUs (AMD EPYC, Intel Xeon).", "r²SCAN+rVV10 force constants in VASP, 4 runs (97 atoms): 511 to 951 s each on 16 vCPUs (AMD EPYC, Intel Xeon).", "r²SCAN+rVV10 elastic constants in VASP, 6 runs (97 to 102 atoms): 827 to 1,745 s each on 16 vCPUs (AMD EPYC, Intel Xeon).", "HSE06 levels in VASP, 4 runs (97 atoms): 192 to 391 s each on 16 vCPUs (AMD EPYC, Intel Xeon).", "r²SCAN optical spectrum in VASP, 4 runs (97 atoms): 1,264 to 2,122 s each on 16 vCPUs (AMD EPYC, Intel Xeon)."]}